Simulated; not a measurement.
{"film": "amorphous In–Ga–Zn oxide (In:Ga:Zn = 1:3:2)", "defect": "an oxygen vacancy", "method": "Plane-wave PAW DFT in VASP 6.6.1, with the potentials In_d, Ga_d_GW, Zn, O and H, at 450 eV, in a periodic amorphous cell of about 72 metal atoms, made self-consistent at the one k-point (¼, ¼, ¼). Each run begins with a rough one in PBEsol, which in a charged cell gives a BRMIX warning, as it starts from neutral atoms. Every run is a single point at a structure that r²SCAN relaxed in our DFT code, in a cell that a learned potential had quenched. A defect's structure is a minimum from a search about one site. It needn't be the lowest there, nor its charge the stable one. The cell has one defect for about 100 O, and a uniform background cancels any charge. Its O are matched to the perfect film's by the least movement, which also names any vacant site, and a distance from the defect is from the nearest of that site and its H. r²SCAN and LAK are meta-GGAs, and HSE06 is a screened hybrid. A quadrupole coupling, as NMR sees it, is C_Q = eQV_zz/h, where V_zz is the largest principal value in size of the electric field gradient at the nucleus, with the atoms at rest and no spin. η is that tensor's asymmetry, from 0 to 1, and near 1 the sign of C_Q means little. Q is 2.85783 for ²H, −25.58 for ¹⁷O, 772 for ¹¹⁵In, 107 for ⁷¹Ga and 122 for ⁶⁷Zn, in mb (Pyykkö, Mol. Phys. 116, 1328, 2018), the last good to 8%. The cores are frozen, so their polarisation is left out. The atoms described are any H, any hydroxyl's O, the nearest metal to any H on metal and, where electrons are trapped, the nearby metal or pair of metals whose spheres gain most s electrons in r²SCAN. Beside an H, those must also match the metals that hold the electrons in our DFT code. If that leaves no O or no metal, the most changed one is added, which is that within 4 Å whose 1s level the defect moves most, up or down. In, Ga and Zn count as bonded to O within 2.65, 2.35 and 2.5 Å, and to H within 2.45, 2.2 and 2.25, and H to O within 1.3.", "film's_making": "The film is modelled by 8 cubic, periodic and stoichiometric cells of 168 atoms, with no surface and no hydrogen of their own. A learned potential cooled each from a melt, at 10 K/ps from 1,900 to 700 K, at no pressure. r²SCAN relaxed the cells to zero pressure, though a cube keeps a shear stress of about 1 GPa, and aged them: it put a vacancy (neutral, and +2) or a proton at each O, or a hydride beside each metal atom, relaxed, undid that and relaxed again, and kept any form that was over 0.04 eV lower with no O–O or metal–metal bond. A wider search can still find lower ones. A sputtered or ALD film isn't made so, and its structure may differ.", "known_errors": "Against PySCF's r²SCAN with all electrons in 11 small molecules, the gradients at In, Ga and Zn were on average 10 to 12% too small with the usual potentials, and 2 to 4% with semicore ones, which free the next s and p shells. With either they were about 4% too small at O, and 3% too large at H. In four cells of amorphous InGaZnO₄, semicore potentials raised In's by 10%, Ga's by 9% and Zn's by 4%. No value here is corrected for that. In five defects' cells with the usual potentials, a cutoff of 600 eV or four k-points moved an element's in r²SCAN by under 1% on average. No larger cell was tried, and no second code has repeated a film.", "lab_check": "Against seven measured couplings of Zn, Ga and O in crystalline oxides and hydroxides, r²SCAN's median miss was 20%, which misses our bar of 15%, LAK's 20% and HSE06's 18%. r²SCAN's were 20 to 26% too small at three Ga, 43% at the one Zn, and up to 17% too large at three O. With semicore potentials, which we tried afterwards, its median miss was 18%. We found none at In or H, or in a film.", "series": "Quadrupole couplings: oxygen vacancies in amorphous In–Ga–Zn oxide (In:Ga:Zn = 1:3:2)", "cell": {"name": "cell 8, site 146", "atoms_with_no_defect": "In12 Ga36 Zn24 O96", "side_Å": 12.84, "film's_density_g/cm³": 5.48}, "charge": "0", "metals_about_the_vacant_site_in_the_perfect_film": "In2GaZn", "atoms_within_4_Å_of_the_defect_or_described_below,_by_their_numbers_in_this_cell,_xyz_in_Å": "the vacant site: 0.00 0.00 0.00; In 11: -1.69 0.30 0.61; Zn 48: -0.73 -1.34 -1.15; In 9: 1.73 -0.35 1.53; O 109: 0.25 1.77 -2.04; O 131: -1.24 -0.44 2.51; O 81: 2.80 0.52 -0.01; O 110: -1.55 2.47 0.29; O 130: 1.21 1.44 2.35; O 111: 1.67 -2.39 0.91; O 102: -0.79 -0.66 -2.97; Zn 54: 2.74 -0.36 -1.58; Ga 15: -0.20 3.12 -0.84; Ga 38: -1.35 1.06 -2.81; O 156: -0.05 -3.18 -1.31; O 86: -2.86 0.87 -1.78; O 89: -2.72 -2.00 -1.25; Ga 27: 0.33 -3.60 0.46; Zn 61: -0.50 -2.28 2.99; O 87: -1.23 -3.34 1.37; O 136: 2.03 -1.54 -2.86; O 97: -3.73 0.64 1.14", "about_this_form": ["The film doesn't go back once this defect is undone, so its changes include a lasting rearrangement."], "nuclei": [{"nucleus": "¹⁷O of atom 136", "is": "the most changed O within 4 Å", "neighbours_(and_how_many_O_each_metal_has)": "Ga at 1.87 Å (4 O), Zn at 1.88 Å (3 O), In at 2.07 Å (5 O)", "from_the_defect_Å": 3.83, "in_the_perfect_film": "Ga at 1.91 Å (4 O), Zn at 1.97 Å (3 O), Zn at 2.15 Å (4 O), In at 2.16 Å (5 O)", "moved_from_there_Å": 0.29, "in_the_perfect_film_in_r²SCAN": {"C_Q_MHz": 3.42, "η": 0.57}, "C_Q_MHz": {"r²SCAN": 4.68, "LAK": 4.34, "HSE06": 4.84}, "η": {"r²SCAN": 0.09, "LAK": 0.14, "HSE06": 0.06}}, {"nucleus": "¹¹⁵In of atom 11", "is": "a metal with a share of the trapped electrons", "neighbours": "O at 2.09, 2.13 and 2.19 Å; nearest metal Zn at 2.59 Å", "from_the_defect_Å": 1.83, "in_the_perfect_film": "O at 2.08, 2.08, 2.20, 2.20, 2.22 and 2.42 Å; nearest metal Ga at 3.05 Å", "moved_from_there_Å": 0.51, "s_electrons_gained_in_r²SCAN": 0.18, "in_the_perfect_film_in_r²SCAN": {"C_Q_MHz": -109, "η": 0.81}, "C_Q_MHz": {"r²SCAN": 326, "LAK": 326, "HSE06": 344}, "η": {"r²SCAN": 0.89, "LAK": 0.96, "HSE06": 0.93}}, {"nucleus": "⁶⁷Zn of atom 48", "is": "a metal with a share of the trapped electrons", "neighbours": "O at 1.94, 1.98 and 2.09 Å; nearest metal In at 2.59 Å", "from_the_defect_Å": 1.91, "in_the_perfect_film": "O at 1.94, 1.94, 1.99 and 2.15 Å; nearest metal Ga at 2.98 Å", "moved_from_there_Å": 0.89, "s_electrons_gained_in_r²SCAN": 0.09, "in_the_perfect_film_in_r²SCAN": {"C_Q_MHz": 23.3, "η": 0.32}, "C_Q_MHz": {"r²SCAN": 18.3, "LAK": 19.2, "HSE06": 19.1}, "η": {"r²SCAN": 0.23, "LAK": 0.3, "HSE06": 0.31}}], "other_atoms_within_4_Å": {"columns": "the atom (and its neighbours), its distance from the defect in Å, C_Q in MHz in the perfect film in r²SCAN, the same here in r²SCAN, LAK and HSE06, and η here in r²SCAN", "rows": ["In 9 (4 O, was 5 O) 2.34 256 231 227 246 0.94", "O 109 (InGa2) 2.71 5.78 4.47 4.23 4.57 0.10", "O 131 (InGaZn) 2.84 4.36 3.79 3.53 3.96 0.50", "O 81 (InZn2) 2.85 -2.57 4.16 3.77 4.38 0.29", "O 110 (In2GaZn) 2.93 2.62 2.47 2.34 2.57 0.69", "O 130 (InZn2) 3.01 5.56 5.78 5.32 6.00 0.52", "O 111 (In2Ga) 3.05 4.88 5.53 5.16 5.79 0.74", "O 102 (InGaZn) 3.15 2.90 3.86 3.66 4.04 0.11", "Zn 54 (3 O) 3.19 46.1 48.0 48.3 49.3 0.92", "Ga 15 (5 O, was 4 O) 3.24 -26.6 36.8 36.9 37.5 0.22", "Ga 38 (4 O, was 5 O) 3.29 10.5 13.5 13.4 14.0 0.45", "O 156 (Ga2Zn) 3.44 2.83 -2.25 -2.12 -2.42 1.00", "O 86 (Ga2Zn, was InGa2Zn) 3.48 2.96 4.03 3.75 4.24 0.64", "O 89 (InGaZn, was In2Ga) 3.60 3.97 3.69 3.40 3.95 0.65", "Ga 27 (4 O) 3.64 -14.5 -10.9 -10.9 -11.6 0.59", "Zn 61 (5 O) 3.79 28.1 27.8 28.5 27.9 0.39", "O 87 (InGaZn2) 3.82 -2.51 -2.32 -2.35 -2.40 0.61", "O 97 (InZn2) 3.95 5.22 5.65 5.40 5.77 0.53"]}, "run_times": ["r²SCAN ground state, with core levels and field gradients, in VASP, 2 runs (167 to 168 atoms): 692 to 898 s each on 16 vCPUs (AMD EPYC, Intel Xeon).", "LAK ground state, with core levels and field gradients, in VASP (167 atoms): 832 s on 16 vCPUs (Intel Xeon).", "HSE06 ground state, with core levels and field gradients, in VASP (167 atoms): 3,789 s on 16 vCPUs (Intel Xeon)."]}